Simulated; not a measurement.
{"formula": "TlZnScF6", "space_group": "Imma", "property": "refractive index and optical absorption", "method": {"name": "r²SCAN by independent particles, moved to HSE06's gap, without excitons, local fields, phonons or spin–orbit coupling", "program": "dft", "known_error": "In our tests on 54 crystals with direct gaps over 1.2 eV, it missed the refractive index measured below the gap by 3% on average, while Abbe numbers were about a quarter too high, and absorption near the edge was often only half the measured."}, "notes": ["If p, d or f levels of Tl form a band edge, spin–orbit coupling mixes them, which can brighten a weak or forbidden transition, though not one that parity forbids, and can shrink the spread between polarisations.", "The onsets share the error of HSE06's gap. In our tests on ten halides of Tl or Pb, HSE06 without spin–orbit coupling missed the measured gap by 0.3 eV on average, either way.", "In our tests on five halides of Tl or Pb, HSE06's gap with the coupling was 0.4 to 1.0 eV narrower than the measured one.", "Coordinates of k are in the reciprocal axes of the conventional cell.", "The remaining notes are on the crystal's structure and ground state.", "The gap of a halide in r²SCAN is typically 25 to 35% too narrow, by our tests.", "With spin–orbit coupling a gap in r²SCAN is usually too narrow, so it needn't be nearer the real one than the gap without."], "caution": "Some of these results are doubtful; see the notes after them.", "structure": {"cell": {"a": 7.338, "b": 7.644, "c": 10.749}, "sites": [["Tl", "4e", 0, 0.25, 0.5505], ["Zn", "4c", 0.25, 0.25, 0.25], ["Sc", "4a", 0, 0, 0], ["F", "4e", 0, 0.25, 0.3154], ["F", "4e", 0, 0.25, 0.9345], ["F", "16j", 0.2008, 0.0636, 0.1181]], "relaxed_in": "r²SCAN", "starting_structure": "a calculated one from the Alexandria database"}, "values": {"refractive_index_at_long_wavelengths": 1.55, "electronic_permittivity": 2.39, "refractive_index_at_589_nm": 1.56, "birefringence_at_long_wavelengths": 0.006, "birefringence_at_589_nm": 0.005, "abbe_number": 53, "onset_of_direct_absorption_at_1_per_μm_eV": 6.55, "onset_above_band_gap_eV": 0.52, "onset_of_direct_absorption_at_10_per_μm_eV": 7.26, "direct_absorption_at_589_nm_per_μm": 0, "efficiency_of_an_ideal_solar_cell_0.5_μm_thick_by_direct_absorption_percent": 0.0}, "ground_state": {"method": "r²SCAN", "program": "dft", "energy_above_hull_meV_per_atom": 27, "magnetic_order": "none"}, "notes_on_the_results": {"notes": ["Every transition is moved up by 1.56 eV, which makes the least direct gap 6.04 eV, as in HSE06. That is also its band gap.", "The transition across r²SCAN's least direct gap, at the zone-boundary point k = (0, 0, 1), is forbidden or nearly so: its Kane energy 2|p|²/m is under 0.01 eV. The first transition at that point whose mean Kane energy is 1 eV or more lies 1.46 eV higher.", "Direct absorption that is under 1 per μm, but can still matter in a thick piece, begins at the least direct gap of 6.04 eV.", "Some polarisation reaches 1 per μm at 6.46 eV, and at 7.30 eV all of them do, a spread of 0.84 eV. By axis, it is first reached at 7.30 eV along a, 6.46 eV along b and 6.83 eV along c.", "Up to 13 eV, the mean ε₂, smoothed by 0.1 eV, has a peak of 3.1 at 9.4 eV.", "Spin–orbit coupling, which is left out, narrows the least direct gap by 0.28 eV, and may move the onsets by as much."]}, "run_times": {"this_property": ["HSE06 single point with band energies (18 atoms, 16 k-points, bands at 3 k-points): 22 s on 16 vCPUs (Intel Xeon).", "r²SCAN single point with independent-particle optics (18 atoms, 72 k-points, 36-point k-mesh for the optics, 150 bands, k·p interpolation between the k-points): 2.4 min on 4 vCPUs (Intel Xeon).", "r²SCAN single point with independent-particle optics (18 atoms, 72 k-points, 1 k-point for the optics, 44 empty bands): 47 s on 4 vCPUs (Intel Xeon).", "Together these used 19 vCPU-minutes."]}}